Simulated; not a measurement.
{"material": "amorphous Ge₄₈Se₃₂S₂₀", "nominal_atomic_percent": {"Ge": 48.0, "S": 20.0, "Se": 32.0}, "how_its_cells_were_made": "A learned potential (a NEP) cooled 6 melts of about 100 atoms (starting temperature 1200 K) at 0.7 K/ps, under 0.3 GPa, and another, PET-MAD, annealed them. VASP, in r²SCAN+rVV10 without spin, then relaxed each glass's atoms and volume at 0 K. The melts were cooled under a load, which was chosen to bring six trial glasses near their measured densities. So fast a quench leaves more disorder than a real glass has, and the composition may really crystallise or unmix.", "cell": "Number 6 of 6. One cell's values scatter about the glass's.", "atoms_in_the_cell": {"Ge": 48, "S": 20, "Se": 32}, "structure": {"method": "A learned potential's quench, last relaxed in r²SCAN+rVV10 by our DFT code.", "cubic_cell_side_angstrom": 13.634, "positions_angstrom": {"Ge": [[3.42, 8.07, 5.99], [11.94, 8.7, 9.2], [8.5, 0.79, 4.77], [6.81, 11.26, 3.55], [4.98, 8.81, 7.73], [11.76, 13.08, 6.61], [6.77, 0.48, 1.01], [5.92, 11.82, 12.04], [2.57, 1.84, 1.89], [7.11, 5.61, 13.38], [0.91, 0.26, 9.41], [5.39, 12.07, 7.81], [10.63, 5.69, 2.29], [6.91, 5.07, 9.05], [8.68, 10.4, 10.09], [0.24, 5.29, 6.76], [5.49, 4.5, 6.15], [8.41, 3.73, 12.07], [11.54, 2.18, 11.16], [8.87, 1.99, 7.91], [12.39, 7.56, 0.11], [1.12, 13.56, 13.13], [2.95, 10.62, 10.58], [4.92, 5.08, 1.12], [13.36, 10.48, 0.21], [1.63, 6.28, 2.13], [2.26, 5.56, 12.64], [1.64, 5.49, 10.11], [5.34, 13.13, 4.16], [0.41, 11.61, 6.47], [11.61, 2.95, 4.94], [1.96, 3.49, 6.28], [10.03, 11.35, 2.5], [1.61, 10.14, 2.96], [2.5, 4.94, 4.11], [9.29, 8.59, 13.16], [1.34, 7.49, 7.25], [8.02, 7.53, 2.99], [10.15, 1.8, 1.18], [12.09, 5.09, 8.41], [11.19, 7.56, 5.38], [13.38, 13.51, 3.25], [8.14, 1.41, 10.91], [0.46, 10.01, 10.58], [3.67, 3.5, 9.39], [5.73, 8.15, 9.98], [3.57, 10.04, 4.45], [11.09, 2.83, 8.76]], "S": [[11.25, 3.36, 2.63], [5.46, 5.98, 10.53], [13.51, 11.3, 4.05], [2.02, 7.7, 9.39], [3.48, 10.56, 8.32], [7.18, 7.92, 13.29], [10.7, 7.25, 12.12], [11.49, 0.3, 4.43], [8.32, 5.48, 1.76], [1.94, 11.05, 1.0], [3.48, 4.94, 7.43], [0.58, 8.63, 12.49], [7.98, 8.3, 9.9], [7.05, 11.93, 9.87], [6.47, 10.19, 6.83], [13.44, 11.92, 11.96], [5.27, 9.71, 3.02], [9.49, 6.22, 4.33], [6.46, 0.63, 12.44], [12.61, 5.66, 4.93]], "Se": [[1.44, 1.24, 4.06], [9.12, 3.1, 5.62], [8.83, 10.66, 4.59], [12.86, 1.36, 7.73], [12.87, 5.5, 10.62], [4.39, 6.52, 4.43], [10.24, 0.25, 11.57], [0.32, 1.82, 11.4], [10.06, 8.86, 1.81], [13.26, 9.25, 6.96], [9.53, 10.79, 12.3], [3.33, 7.16, 0.61], [6.05, 2.94, 8.48], [6.15, 1.11, 5.59], [10.57, 6.85, 7.76], [7.69, 11.8, 1.36], [3.76, 3.72, 13.04], [4.05, 3.3, 3.2], [0.26, 5.17, 0.43], [10.72, 3.65, 13.0], [12.67, 13.63, 1.03], [3.54, 12.23, 5.4], [6.88, 6.39, 7.1], [2.69, 1.49, 8.23], [4.54, 13.59, 1.89], [7.68, 2.44, 1.86], [3.75, 12.76, 11.19], [9.06, 4.93, 10.02], [9.34, 13.34, 7.09], [4.52, 9.15, 11.72], [0.35, 8.12, 3.07], [10.46, 10.6, 8.55]]}}, "density": {"method": "The volume that VASP's r²SCAN+rVV10 gave after the learned potential's quench.", "known_error": "It was about 4% under the measured density in 32 chalcogenide glasses and films.", "g_per_cm3": 4.36}, "thermal_conductivity": {"method": "Calculated by the harmonic theory of Allen and Feldman, in r²SCAN+rVV10 without spin, by our plane-wave PAW DFT code. That relaxed the cell's atoms again at its volume, to 0.003 eV/Å, and found its force constants by perturbation theory, at 300 eV and Γ. They were interpolated to 4×4×4 wavevectors, with the long-ranged forces of the Born charges. A mode's diffusivity sums its couplings to the others by the heat flux, and we gave that sum's delta function a Gaussian's standard deviation of 0.47 meV, which is four spacings of the lower half of the modes. The modes have Bose–Einstein statistics, and the structure is frozen at every temperature. Anharmonicity, the long free paths of sound waves, any electrons' heat and a film's interfaces are left out.", "known_error": "It usually reads low, and it failed its check on changes. For about 35 chalcogenide glasses and films at room temperature, it gave a median of about 0.75 of the measured value, and 0.6 to 1.15 for eight in ten. Most bulk selenides read about 0.7, as did Ge₂Sb₂Te₅, the best-measured film, while one laboratory's films and two Te-rich glasses mostly read high. It followed the changes among bulk Ge–Ga–Se glasses, but among like tellurides it did worse than assuming none. Other temperatures are unchecked, and many such glasses soften or crystallise below 600 K.", "at_300_k_w_per_m_k": 0.213, "along_x_y_and_z_at_300_k_w_per_m_k": [0.215, 0.201, 0.222], "by_temperature_w_per_m_k": {"100 K": 0.184, "150 K": 0.2, "200 K": 0.207, "250 K": 0.211, "300 K": 0.213, "400 K": 0.215, "500 K": 0.216, "600 K": 0.216}}, "dielectric_response": {"method": "Perturbation theory in r²SCAN+rVV10 by our DFT code, on one shifted k-point, with the ions' part from the harmonic modes at Γ. One soft mode can dominate that part in a cell.", "known_error": "These weren't checked against measurements, and defect levels in a quenched cell's gap can inflate them. In 99 chalcogenide cells the electronic constant was a median 6% above that of a method in VASP, and the static one 9%. In this cell, the program warned that the k-points may be too few for this response.", "electronic_dielectric_constant": 11.7, "static_dielectric_constant": 21.3, "mean_born_charges_e": {"Ge": 2.2, "S": -2.17, "Se": -1.94}}, "run_times": ["r²SCAN+rVV10 relaxation, perturbation theory with a field and Allen–Feldman sums in our DFT code (100 atoms): 784 s on 16 vCPUs (AMD EPYC)."]}